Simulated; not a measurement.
{"formula": "YMn2PN", "space_group": "Cmcm", "property": "magnetic ground state among collinear orders", "method": {"name": "r²SCAN", "program": "dft", "known_error": "On metals of V to Ni other than oxides and halides in our tests, it told rightly whether a magnet has a net moment or is an antiferromagnet in 82 of 96, made strong magnets' net moments 14% too large on average, and gave moments to 13 of 22 that have no magnetic order. Its competing phases and elements may have used any of our builds. Put on one zero, their energies agreed within 0.13 meV per atom in nine of ten, but about one magnetic run in fifty ended in another state."}, "notes": ["The moments are spins alone, and a site's is that within a sphere whose radius is about 0.4 of its atom's shortest bond.", "Plain r²SCAN's moments in the antiferromagnetic metals that we tested were about right where the measured ones are large, but 1 to 2 μB too high where those are about 2 μB or less. Plain r²SCAN also gives moments, small or large, to many metals that have no magnetic order."], "caution": "Some of these results are doubtful; see the notes after them.", "values": {"magnetic_order": "antiferromagnetic", "kind_of_order_is_decided_in_this_method": true, "net_moment_μB_per_formula_unit": 0.0, "site_moments_μB": {"Mn": [2.74, -2.74]}, "list_of_orders": [{"order": "the ground state's order (spins opposed in none of the Mn–Mn pairs at 2.59 Å, all at 2.71 Å and all at 3.84 Å)", "energy_meV_per_magnetic_atom": -142}, {"order": "spins opposed in all of the Mn–Mn pairs at 2.59 Å, none at 2.71 Å and all at 3.84 Å", "energy_meV_per_magnetic_atom": -91}, {"order": "spins opposed in half of the Mn–Mn pairs at 2.59 Å, none at 2.71 Å and all at 3.84 Å", "energy_meV_per_magnetic_atom": -87}, {"order": "spins opposed in none of the Mn–Mn pairs at 2.59 Å, none at 2.71 Å and all at 3.84 Å", "energy_meV_per_magnetic_atom": -83}, {"order": "parallel spins", "energy_meV_per_magnetic_atom": 0}]}, "structure": {"cell": {"a": 3.556, "b": 11.202, "c": 6.991}, "sites": [["Y", "4c", 0, 0.4617, 0.25], ["Mn", "8f", 0, 0.1651, 0.0558], ["P", "4c", 0, 0.739, 0.25], ["N", "4a", 0, 0, 0]], "relaxed_in": "r²SCAN", "starting_structure": "a calculated one, made by putting other elements into a structure from the Materials Project or the Crystallography Open Database and relaxing it with the learned potential PET-OMat"}, "ground_state": {"method": "r²SCAN", "program": "dft", "energy_above_hull_meV_per_atom": 0}, "notes_on_the_results": {"notes": ["By their coarse meshes of k-points, the list's energies can be several meV off.", "Spins are opposed in 1/3 of the Mn–Mn pairs at 2.72 Å and in none at 3.56 Å. The pairs that N bridges at over 140° are Mn–N–Mn at 3.78 Å (180°), all opposed.", "This is the lowest state found from 19 collinear starts. The list's distances and energies, per Mn, are from rougher runs with fewer k-points, on the structure relaxed from parallel spins. With the two compared states relaxed and with the full k-points, this state lies 191 meV per Mn below parallel spins. The list leaves out further states, from −46 up."]}}